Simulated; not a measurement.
{"formula": "SrCa4Zn", "space_group": "P4/mmm", "property": "Bader charges", "method": {"name": "r²SCAN, with Bader's analysis of the density", "program": "our DFT code", "known_error": "In our tests on over 100 crystals, our DFT code's and VASP's mean charges of an element differed by 0.01 e in the median, and by about 0.3 e at most, in perchlorates, where our DFT code's match a calculation with all the electrons."}, "notes": ["Sites are numbered by element in the order of the structure's list, and are given only where an element's atoms differ by 0.05 e or more.", "A Bader charge is not an oxidation state: in a salt it's usually smaller, and in an alloy it also counts how the atoms share the space.", "Our own script averages the atoms' charges, and gives any maximum of the density on a bond between two like atoms of a non-metal or metalloid to those atoms.", "Electrons between the atoms, as in an electride, count as an atom's unless the density has a maximum there."], "structure": {"cell": {"a": 3.841, "c": 15.622}, "sites": [["Sr", "1a", 0, 0, 0], ["Ca", "2g", 0, 0, 0.3894], ["Ca", "2h", 0.5, 0.5, 0.2021], ["Zn", "1d", 0.5, 0.5, 0.5]], "relaxed_in": "r²SCAN", "starting_structure": "a calculated one from the Alexandria database"}, "values": {"mean_charges_e": {"Sr": 0.78, "Ca": 0.31, "Zn": -2.01}, "charges_of_unlike_sites_e": {"Ca1": 1.13, "Ca2": -0.52}, "mean_basin_volumes_Å3": {"Sr": 33.4, "Ca": 37.3, "Zn": 47.8}}, "ground_state": {"method": "r²SCAN", "program": "our DFT code", "energy_above_hull_meV_per_atom": 31, "magnetic_order": "none"}, "run_times": {"this_property": ["Our DFT code, r²SCAN single point with Bader charges (6 atoms, 392 k-points): 16 s on 4 vCPUs (AMD EPYC)."]}}